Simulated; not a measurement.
{"formula": "Ba2PtHfO6", "space_group": "Fm-3m", "property": "effective masses", "method": {"name": "r²SCAN without spin–orbit coupling or phonons, as the bare bands' conductivity masses, averaged over each edge's carriers at 300 K", "program": "The DFT code and BoltzTraP2 26.3.1", "known_error": "We have no test on the edges of a gap that may lie between d levels, whose masses depend strongly on the functional."}, "notes": ["The distance to the next band is the least at one k-point, among the states within 0.1 eV of the edge.", "Spin–orbit coupling on its heavy atoms can change the masses markedly.", "The remaining notes are on the crystal's structure and ground state.", "In our tests on compounds of Rh, Ir, Pd, Pt or Au with oxygen or a halogen, the gap in r²SCAN was typically 30 to 50% narrower than HSE06's, which may itself be too wide.", "With spin–orbit coupling a gap in r²SCAN is usually too narrow, so it needn't be nearer the real one than the gap without."], "structure": {"cell": {"a": 8.187}, "sites": [["Ba", "8c", 0.25, 0.25, 0.25], ["Pt", "4a", 0, 0, 0], ["Hf", "4b", 0.5, 0.5, 0.5], ["O", "24e", 0.2474, 0, 0]], "relaxed_in": "r²SCAN", "starting_structure": "a calculated one from the Alexandria database"}, "values": {"electron_mass_mₑ": 0.52, "electron_density_of_states_mass_mₑ": 4.5, "effective_density_of_conduction_states_at_300_K_per_cm3": 2.4e+20, "conduction_bottom_at": "Γ", "distance_to_the_next_conduction_band_eV": 0.0, "hole_mass_mₑ": 2.6, "hole_density_of_states_mass_mₑ": 11, "effective_density_of_valence_states_at_300_K_per_cm3": 9.4e+20, "valence_top_at": "X", "distance_to_the_next_valence_band_eV": 0.0}, "ground_state": {"method": "r²SCAN", "program": "dft", "energy_above_hull_meV_per_atom": 0, "magnetic_order": "none"}, "notes_on_the_results": {"notes": ["The conduction band comes within 0.02 eV of its bottom at X too.", "Two bands meet at the conduction bottom.", "Two bands meet at the valence top."]}, "run_times": {"this_property": ["r²SCAN single point with band energies, 3 runs (10 atoms, 4×4×4 k-mesh): from 6 s (bands at 1 k-point) to 15 s (bands at 116 k-points) on 4 vCPUs (AMD EPYC), summing to 31 s.", "r²SCAN single point with band energies, 4 runs (10 atoms, 4×4×4 k-mesh): from 8 s (bands at 243 k-points) to 14 s (bands at 320 k-points) on 16 vCPUs (AMD EPYC), summing to 42 s.", "BoltzTraP2, band interpolation and Boltzmann transport (10 atoms, 4 bands, 591 irreducible k-points): 16 s on 4 vCPUs (Intel Xeon).", "Together these used 14 vCPU-minutes."]}}